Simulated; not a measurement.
{"formula": "Ca2PuIr2", "space_group": "Immm", "property": "relaxed structure and formation energy", "method": {"name": "r²SCAN", "program": "dft", "known_error": "On compounds of Pa to Cm in our tests, with or without rVV10, it missed over 50 measured formation enthalpies by 0.07 to 0.08 eV per atom and 147 volumes by 2.2% on average."}, "notes": ["A learned potential took the relaxation's first steps, and DFT finished it. No distortion of lower symmetry was looked for, except any that an order of spins or orbitals brings, so the crystal may be unstable against one.", "The values with spin–orbit coupling rest on a further run, with no atom moved and the spins started along c. All the others leave it out. With Pa to Cm we haven't tested the coupling's effect on the formation energy against measurement, and it can differ much between functionals and between programs.", "The hull is built from a list of measured and predicted phases of these elements, in the same method. Most of those were relaxed by a learned potential and then loosely by DFT, which in a few left the potential's cell as it was.", "In our tests the cohesive energies of 22 transition metals missed by 0.4 eV per atom on average, and a compound carries its elements' errors in proportion.", "In our tests the cohesive energies of Th to Cm missed by up to 1 eV per atom.", "The density takes Pu's mass number as 244.", "The states at the Fermi level are averaged over about 0.1 eV.", "Our list of phases has no other structure of this formula, so none was compared.", "A partly filled 5f shell has several states in r²SCAN, and a calculation can end in one that is up to 0.1 eV per atom above the lowest, with another gap and another ranking of the magnetic orders. In our tests, r²SCAN's volumes for metals with moments on plutonium ran from 6% too small to 10% too large.", "The moments on plutonium are the spins alone, without the orbital moment, which opposes the spin and is usually as large or larger. The real moments on plutonium, and their order, may be quite different, and in many such metals they vanish. With five 5f electrons plutonium's real moment is about 1 μB at most, and with six it is zero, so a larger spin here doesn't mean a larger real moment.", "Plutonium has no stable isotope, so this crystal is radioactive.", "DFT can miss strong correlation in the 5f bands of plutonium, so the real states at the Fermi level may be quite different.", "r²SCAN can give a metal moments that are too large, or that the real one lacks, and can choose the wrong order."], "values": {"formation_energy_eV_per_atom": -0.545, "energy_above_hull_meV_per_atom": 0, "cohesive_energy_eV_per_atom": 4.88, "band_gap_eV": 0.0, "states_at_fermi_level_per_eV_per_atom": 0.49, "unenhanced_sommerfeld_coefficient_mJ_per_K2_per_mol_of_atoms": 1.15, "density_g_per_cm3": 10.1, "volume_Å3_per_atom": 23.31, "magnetic_order": "antiferromagnetic", "kind_of_order_is_decided_in_this_method": true, "net_moment_μB_per_formula_unit": 0.0, "formation_energy_with_spin_orbit_eV_per_atom": -0.535, "band_gap_with_spin_orbit_eV": 0.0, "states_at_fermi_level_with_spin_orbit_per_eV_per_atom": 0.55, "dimensions_of_bonding": 3, "is_polar": false, "nearest_neighbours_Å": {"Ir–Ir": 2.59, "Pu–Ir": 2.68, "Ca–Ir": 3.11}, "neighbours": {"Ca": "6 Ir (4 at 3.11 and 2 at 3.25 Å), 4 Pu (2 at 3.47 and 2 at 3.52 Å) and 5 Ca (1 at 3.73 and 4 at 3.74 Å)", "Pu": "4 Ir at 2.68 Å and 8 Ca (4 at 3.47 and 4 at 3.52 Å) [distorted icosahedron]", "Ir": "1 Ir at 2.59 Å, 2 Pu at 2.68 Å and 6 Ca (4 at 3.11 and 2 at 3.25 Å)"}, "lowest_mixture_of_other_formulas": [{"formula": "Ca3Ir", "space_group": "Pnma", "share_of_atoms": 0.533, "formation_energy_eV_per_atom": -0.327, "structure_is_from": "Alexandria"}, {"formula": "PuIr2", "space_group": "Fd-3m", "share_of_atoms": 0.267, "formation_energy_eV_per_atom": -0.699}, {"formula": "Pu5Ir4", "space_group": "Pnma", "share_of_atoms": 0.2, "formation_energy_eV_per_atom": -0.669, "structure_is_from": "the Materials Project"}], "energy_above_that_mixture_meV_per_atom": -50}, "structure": {"cell": {"a": 4.26, "b": 5.856, "c": 9.343}, "sites": [["Ca", "4i", 0, 0, 0.3004], ["Pu", "2b", 0, 0.5, 0.5], ["Ir", "4g", 0, 0.2787, 0]], "relaxed_in": "r²SCAN", "before_relaxation": {"source": "a calculated one from the Alexandria database", "space_group": "Immm", "cell": {"a": 4.293, "b": 5.855, "c": 9.44}, "sites": [["Ca", "4i", 0, 0, 0.3003], ["Pu", "2b", 0, 0.5, 0.5], ["Ir", "4g", 0, 0.2752, 0]]}}, "notes_on_the_results": {"notes": ["The formation energy is relative to fcc Ca, distorted δ-Pu (not its usual form, antiferromagnetic in r²SCAN, unlike the real metal) and fcc Ir.", "The relaxed crystal is itself among the listed phases, one from Alexandria."]}, "run_times": {"relaxation_and_ground_state": ["The learned potential PET-OMat, first guess at the structure, which DFT may not use (5 atoms): 10 s on 4 vCPUs (Intel Xeon).", "r²SCAN single point, 4 runs (spin-polarised): from 28 s (5 atoms, 80 k-points) to 2.2 min (5 atoms, 864 k-points) on 4 vCPUs (Intel Xeon), summing to 4.2 min.", "r²SCAN single point, 4 runs (10 atoms, spin-polarised): from 12 s (128 k-points, light settings) to 52 s (384 k-points) on 16 vCPUs (Intel Xeon), summing to 2.1 min.", "r²SCAN relaxation, 3 runs (spin-polarised): from 55 s (5 atoms, 864 k-points, 4 steps) to 1.7 min (10 atoms, 168 k-points, 4 steps) on 16 vCPUs (Intel Xeon), summing to 3.7 min.", "r²SCAN single point with band energies (10 atoms, 384 k-points, bands at 192 k-points, spin-polarised): 77 s on 16 vCPUs (Intel Xeon).", "r²SCAN single point with density of states (10 atoms, 105 k-points, 840-point k-mesh for the density of states, spin-polarised): 33 s on 16 vCPUs (Intel Xeon).", "r²SCAN+SOC single point with density of states (10 atoms, 105 k-points, 840-point k-mesh for the density of states): 7.3 min on 16 vCPUs (Intel Xeon).", "Together these used 4.3 vCPU-hours."]}}